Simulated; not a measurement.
{"formula": "NbOI2", "space_group": "C2", "property": "refractive index and optical absorption", "method": {"name": "r²SCAN+rVV10 by independent particles, moved to HSE06's gap, without excitons, local fields, phonons or spin–orbit coupling", "program": "dft", "known_error": "In our tests on 54 crystals with direct gaps over 1.2 eV, it missed the refractive index measured below the gap by 3% on average, while Abbe numbers were about a quarter too high, and absorption near the edge was often only half the measured."}, "notes": ["Local fields would lower the index and the absorption most for light polarised perpendicular to its layers. In our tests on four layered semiconductors, that index less the one within the layers was 0.2 to 0.6 too high, so a large birefringence may be half the real one, and a small one many times too small or of the wrong sign. If p, d or f levels of I form a band edge, spin–orbit coupling mixes them, which can brighten a weak or forbidden transition, though not one that parity forbids, and can shrink the spread between polarisations.", "The onsets share the error of HSE06's gap. We have no test on such crystals, and in our tests on other compounds of early transition metals HSE06 was usually wider than the measured gap, mostly an edge of absorption, by 0.4 to 1.0 eV.", "Coordinates of k are in the reciprocal axes of the conventional cell."], "caution": "Some of these results are doubtful; see the notes after them.", "values": {"refractive_index_at_long_wavelengths": 2.62, "electronic_permittivity": 6.86, "refractive_index_at_589_nm": 3.0, "refractive_index_at_589_nm_by_polarisation": {"perpendicular to the bc plane": 2.8, "along b": 2.83, "along c": 3.36}, "birefringence_at_long_wavelengths": 0.387, "birefringence_at_589_nm": 0.56, "abbe_number": null, "onset_of_direct_absorption_at_1_per_μm_eV": 1.94, "onset_above_band_gap_eV": 0.25, "onset_of_direct_absorption_at_10_per_μm_eV": 2.85, "direct_absorption_at_589_nm_per_μm": 3.1, "efficiency_of_an_ideal_solar_cell_0.5_μm_thick_by_direct_absorption_percent": 20.4}, "structure": {"cell": {"a": 15.341, "b": 3.898, "c": 7.527, "beta": 105.36}, "sites": [["Nb", "4c", 0.0005, 0, 0.2924], ["O", "4c", 0.0008, 0.4703, 0.2877], ["I", "4c", 0.1275, 0.9622, 0.0677], ["I", "4c", 0.1546, 0.9665, 0.5856]], "relaxed_in": "r²SCAN+rVV10", "starting_structure": "a calculated one from the Materials Project"}, "ground_state": {"method": "r²SCAN+rVV10", "program": "dft", "energy_above_hull_meV_per_atom": 0, "magnetic_order": "none"}, "notes_on_the_results": {"notes": ["Every transition is moved up by 0.67 eV, which makes the least direct gap 1.76 eV, as in HSE06. The band gap in HSE06 is 1.69 eV, and without phonons nothing is absorbed between the two.", "The transition across r²SCAN+rVV10's least direct gap, at the zone-boundary point k = (1, 0, 0), is forbidden or nearly so: its Kane energy 2|p|²/m is under 0.01 eV. The first transition at that point whose mean Kane energy is 1 eV or more lies 1.94 eV higher.", "Some polarisation reaches 1 per μm at 1.92 eV, and at 2.22 eV all of them do, a spread of 0.30 eV. The first polarisation lies along c and the last perpendicular to the bc plane, 86° apart.", "Up to 9 eV, the mean ε₂, smoothed, has peaks of 12 at 3.2 eV and 9.3 at 5.3 eV.", "Light of 589 nm lies above the direct gap, so the index there is the real part of a complex one, which we haven't tested and which can change fast with the wavelength. The mean index rises by 0.1424 from 656 to 486 nm, for an Abbe number of 14.1, which doesn't count, since the crystal absorbs at or near those wavelengths.", "Sunlight (AM1.5G) offers 22.6 mA/cm² above the band gap of 1.69 eV, of which a film 500 nm thick on a mirror, with no reflection at its front, absorbs 16.0 by direct transitions. With only the radiative loss of a perfect absorber with that gap, a film's efficiency would be 20.4%.", "Spin–orbit coupling, which is left out, narrows the least direct gap by 0.07 eV, and may move the onsets by as much.", "The remaining notes are on the crystal's structure and ground state.", "At its size, the gap in r²SCAN+rVV10 is typically 20 to 40% too narrow, by our tests, and can be under half the real one."]}, "run_times": {"this_property": ["HSE06 single point with band energies (8 atoms, 80 k-points, bands at 4 k-points): 50 s on 16 vCPUs (AMD EPYC).", "r²SCAN+rVV10 single point with independent-particle optics, 2 runs (8 atoms, 80 k-points): 46 s (1 k-point for the optics, 23 empty bands) and 9.2 min (50 empty bands) on 4 vCPUs (AMD EPYC).", "Together these used 53 vCPU-minutes."]}}